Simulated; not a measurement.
{"formula": "Ca3Al2O6", "space_group": "I4/mmm", "property": "Seebeck coefficient against doping and temperature", "of": {"carriers": "holes"}, "method": {"name": "Boltzmann equation at a constant relaxation time, on r²SCAN's bands with spin–orbit coupling", "program": "The DFT code and BoltzTraP2 26.3.1", "known_error": "In our only tests with gaps over 1 eV in r²SCAN, on three oxides and TiCoSb, whose gaps reach 2.2 eV, it fell short of all 14 measured coefficients, typically by a third. Our checks add no k-points between the lines that a note describes, so a value can occasionally be off by several times what they show, above all where many bands cross near an edge, as in a supercell."}, "notes": ["Each mass is that of one parabolic band with as many holes and the same conductivity or Seebeck coefficient.", "While one sign of carrier conducts, the coefficient depends on how the relaxation time changes with energy, and not on its length. The second set of values has scattering in proportion to the density of states, which in doped crystals missed measurements by more, nearly always falling short, and sometimes had the wrong sign.", "The highest power factor is sought among the dopings of 10¹⁷ to 10²¹ per cm³ that give the coefficient the carriers' own sign, and leave the Fermi level within 0.5 eV of the gap.", "Doping only moves the Fermi level in the static crystal's bands, which is crude at 10²¹ per cm³. Phonon drag and polarons are left out, and whether the crystal can be so doped or so heated isn't calculated.", "The remaining notes are on the crystal's structure and ground state.", "The gap in r²SCAN is typically 20 to 30% too narrow, by our tests."], "caution": "Some of these results are doubtful; see the notes after them.", "structure": {"cell": {"a": 3.655, "c": 18.892}, "sites": [["Ca", "2a", 0, 0, 0], ["Ca", "4e", 0, 0, 0.1829], ["Al", "4e", 0, 0, 0.3975], ["O", "4e", 0, 0, 0.3031], ["O", "8g", 0, 0.5, 0.0832]], "relaxed_in": "r²SCAN", "starting_structure": "a calculated one from the Open Quantum Materials Database"}, "values": {"net_doping_per_cm3": [1e+18, 1e+19, 1e+20, 1e+21], "seebeck_coefficient_microvolt_per_K": {"300 K": [549, 351, 155, 45], "600 K": [619, 421, 225, 81], "900 K": [670, 472, 277, 114]}, "seebeck_coefficient_with_scattering_by_density_of_states_microvolt_per_K": {"300 K": [544, 346, 148, 5], "600 K": [594, 395, 196, 28], "900 K": [627, 428, 230, 57]}, "seebeck_coefficient_by_axis_microvolt_per_K": {"a": {"300 K": [549, 351, 155, 45], "600 K": [619, 421, 225, 81], "900 K": [670, 472, 277, 114]}, "c": {"300 K": [null, null, null, null], "600 K": [null, null, null, null], "900 K": [null, null, null, null]}}, "conductivity_over_relaxation_time_1e18_per_ohm_m_s": {"300 K": [0.026, 0.26, 2.6, 21], "600 K": [0.025, 0.25, 2.5, 21], "900 K": [0.023, 0.23, 2.3, 20]}, "conductivity_over_relaxation_time_by_axis_1e18_per_ohm_m_s": {"a": {"300 K": [0.039, 0.39, 3.9, 32], "600 K": [0.037, 0.37, 3.7, 31], "900 K": [0.035, 0.35, 3.4, 30]}, "c": {"300 K": [null, null, null, null], "600 K": [null, null, null, null], "900 K": [null, null, null, null]}}, "fermi_level_below_the_valence_band_top_eV": {"300 K": [-0.11, -0.05, 0.02, 0.23], "600 K": [-0.27, -0.14, -0.01, 0.22], "900 K": [-0.44, -0.26, -0.07, 0.2]}, "conductivity_mass_in_electron_masses": {"300 K": [1.1, 1.1, 1.1, 1.3], "600 K": [1.1, 1.1, 1.1, 1.4], "900 K": [1.2, 1.2, 1.2, 1.4]}, "seebeck_mass_in_electron_masses": {"300 K": [1.5, 1.5, 1.4, 1.5], "600 K": [1.3, 1.3, 1.3, 1.4], "900 K": [1.3, 1.3, 1.3, 1.4]}, "highest_power_factor_over_relaxation_time_1e10_W_per_m_K2_s": {"300 K": 6.2, "600 K": 14, "900 K": 26}, "doping_at_that_power_factor_per_cm3": {"300 K": 9e+19, "600 K": 3e+20, "900 K": 7e+20}, "seebeck_coefficient_at_that_power_factor_microvolt_per_K": {"300 K": 167, "600 K": 143, "900 K": 133}, "gap_of_these_bands_eV": 3.21}, "ground_state": {"method": "r²SCAN", "program": "dft", "energy_above_hull_meV_per_atom": 42, "magnetic_order": "none"}, "notes_on_the_results": {"notes": ["The bands have a gap of 3.21 eV, against a gap of 3.21 eV without spin–orbit coupling.", "Within 0.3 eV of their top, the valence bands have maxima at the zone-boundary point k = (0.5, 0.5, 0.5) (one valley) and at the zone-boundary point k = (0.5, 0.5, 0) (one valley, 0.20 eV lower). Here k is in the reciprocal axes of the conventional cell. Valleys with a barrier of under 15 meV between them count as one. Where two bands cross, the interpolation can make the crossing look like a valley.", "The sums count the calculated bands' states within 1.2 eV of the band edges, with BoltzTraP2's limit on the Fermi function's argument (fd._FD_XMAX) set to 60. For the second set, our script finds the mean squared velocity at each energy in bins of 0.005 meV, on up to eight randomly shifted k-meshes.", "BoltzTraP2 interpolated the bands from 366 k-points that symmetry leaves distinct, and misses further points near the edges by about 1 meV. The crystal's lattice planes lie up to 9.4 Å apart, so each k-point near a band edge was put on a line of 16 across the zone, at right angles to those planes. As a check, the sums were repeated with lines of half as many, and with a Fourier series that is smoother from one line to the next, each time with other random shifts. That changes the given tables of Seebeck coefficients and conductivities by 5% or less, with a coefficient's size taken as at least 86 μV/K and at most 500. Any that it changes by over 5%, or doesn't give, is null, as is an axis's coefficient wherever its conductivity is. So is any mass or power factor that rests on one, or itself changes by over 10%, or whose best doping isn't settled.", "The values without an axis are for grains of all orientations side by side. It can conduct under 5% as well along c as it does at best, so the coefficient there is of little use."]}, "run_times": {"this_property": ["r²SCAN+SOC single point with band energies, 3 runs (11 atoms, 100 k-points): from 11 s (bands at 42 k-points) to 13 s (bands at 71 k-points) on 16 vCPUs (AMD EPYC), summing to 36 s.", "r²SCAN+SOC single point with band energies, 2 runs (11 atoms, 100 k-points): 96 s (bands at 126 k-points) and 2.0 min (bands at 125 k-points) on 4 vCPUs (Intel Xeon).", "BoltzTraP2, band interpolation and Boltzmann transport, 3 runs (11 atoms, 4 bands): from 21 s to 25 s (both of those: 366 irreducible k-points) on 4 vCPUs (AMD EPYC), summing to 70 s.", "BoltzTraP2, band interpolation and search for valleys (11 atoms, 4 bands, 121 irreducible k-points): 4 s on 4 vCPUs (Intel Xeon).", "Together these used 29 vCPU-minutes."]}}